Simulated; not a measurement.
{"formula": "Ag3UCl8", "space_group": "C222", "property": "Bader charges", "method": {"name": "r²SCAN+U (U = 1 eV on uranium), with Bader's analysis of the density", "program": "our DFT code", "known_error": "In our tests on over 100 crystals, our DFT code's and VASP's mean charges of an element differed by 0.01 e in the median, and by about 0.3 e at most, in perchlorates, where our DFT code's match a calculation with all the electrons."}, "notes": ["Sites are numbered by element in the order of the structure's list, and are given only where an element's atoms differ by 0.05 e or more.", "A Bader charge is not an oxidation state: in a salt it's usually smaller, and in an alloy it also counts how the atoms share the space.", "Our own script averages the atoms' charges, and gives any maximum of the density on a bond between two like atoms of a non-metal or metalloid to those atoms.", "The values leave out spin–orbit coupling.", "The remaining notes are on the crystal's structure and ground state.", "The ground state's moments on uranium are the spins alone, without the orbital moments that spin–orbit coupling brings. The real moments on uranium, and their order, may be quite different, or they may vanish.", "In our tests on UO₂, CeO₂ and CeF₃, the gap in r²SCAN+U was about 1 to 3 eV too narrow (against the measured gaps in Chen and Kaltsoyannis, J. Phys. Chem. C 126, 11426, 2022; Lukens et al., Chemical Science, 2023; and Itoh et al., Journal of Luminescence, 2009).", "With spin–orbit coupling a gap in r²SCAN+U is usually too narrow, so it needn't be nearer the real one than the gap without.", "r²SCAN+U can choose the wrong magnetic order, or give one to a crystal that really has none."], "caution": "The crystal's structure or ground state is in some doubt; see the notes after the results.", "structure": {"cell": {"a": 9.094, "b": 8.599, "c": 8.786}, "sites": [["Ag", "2a", 0, 0, 0], ["Ag", "4k", 0.25, 0.25, 0.8763], ["U", "2d", 0, 0, 0.5], ["Cl", "4g", 0, 0.284, 0], ["Cl", "4h", 0, 0.2884, 0.5], ["Cl", "8l", 0.2004, -0.0027, 0.7073]], "relaxed_in": "r²SCAN+U (U = 1 eV on uranium)", "starting_structure": "a calculated one from the Alexandria database"}, "values": {"mean_charges_e": {"Ag": 0.6, "U": 2.52, "Cl": -0.54}, "charges_of_unlike_sites_e": {"Ag1": 0.56, "Ag2": 0.62, "Cl1": -0.55, "Cl2": -0.5, "Cl3": -0.56}, "mean_basin_volumes_Å3": {"Ag": 22.2, "U": 17.5, "Cl": 31.7}}, "ground_state": {"method": "r²SCAN+U", "program": "our DFT code", "energy_above_hull_meV_per_atom": 46, "magnetic_order": "antiferromagnetic", "kind_of_order_is_decided_in_this_method": false}, "notes_on_the_results": {"notes": ["The remaining notes are on the crystal's structure and ground state.", "The magnetic order is undecided, since the lowest states are too close to rank with confidence."]}, "run_times": {"this_property": ["Our DFT code, r²SCAN+U single point with Bader charges (24 atoms, 64 k-points, spin-polarised): 2.4 min on 16 vCPUs (Intel Xeon)."]}}